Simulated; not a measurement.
{"material": "amorphous SiO₂/largely crystalline HfO₂ with an oxide layer of 50% Bi and 50% Ca", "family": "dipole layers between amorphous silica and largely crystalline hafnia", "design": {"dopant": "Ca", "codopant": "Bi", "share": 50}, "added_cations_1e14_per_cm2": {"Bi": 3.63, "Ca": 3.63}, "method": "Learned potentials made this structure. NEP89 quenched the two films, and PET-MAD relaxed them, and then, with every mass set to 25 u, melted the middle of the stack at 5000 K, held it at 3200 K for 4.5 ps, cooled it to 1400 K in 9 ps and then to 100 K, and relaxed it. r²SCAN at 500 eV (PAW, Γ point, dipole correction) then relaxed it for up to 12 steps, towards 0.12 eV/Å. Atoms tagged 0 stayed where the potentials put them, and those tagged 2 moved as one body. The undoped stacks' and crystalline oxides' values were calculated beforehand in the DFT code, with the same PAW files. A threshold shift is the vacuum step of a blank, which is the same stack with a layer of HfO₂, less this stack's.", "check_against_measurements": "This method missed its check: for six elements, differences between mean shifts were 0.32 V off, where 0.25 was allowed and predicting no change gives 0.44. That supports a large change's direction, and not its size. The other quantities are unchecked. No measured shift was compared for Bi. No measured shift was compared for Ca.", "limits": "There is no silicon channel, gate metal or fixed charge, and the layer was put at the interface by hand. The potentials have no explicit long-range electrostatics. PET-MAD's energies favour large dipoles more than r²SCAN's do, so it probably exaggerates differences between layers. The slab's free faces can set its gap. The melt's height is fixed by an assumed volume for each oxide, which the added thickness mostly repeats.", "note": "This is one small glass. Its step scatters from glass to glass by 0.6 to 1.2 V, depending on the layer, so only the mean of many is a prediction. A state's shares are as the DFT code divides it among the atoms, and another division would give other shares.", "zero_of_the_shifts": "The blank only adds HfO₂ to HfO₂, which should shift nothing, yet its vacuum step lies 0.26 ± 0.05 V from that of the stack with no layer, for an unknown cause. So the zero of these shifts is unsure by about that much, and those from the blank were mostly more negative than the measured ones.", "threshold_shift_of_all_cells_V": {"mean": -0.897, "standard_error": 0.081, "cells": 127, "mean_from_the_stack_with_no_layer": -0.626}, "r2SCAN": {"vacuum_step_hafnia_less_silica_eV": -1.112, "slab_gap_eV": 3.794, "highest_filled_state_shares": {"Si": 0.03, "O": 0.95, "Hf": 0.01, "Ca": 0.01, "Bi": 0.01}, "lowest_empty_state_shares": {"Si": 0.01, "O": 0.44, "Hf": 0.06, "Ca": 0.03, "Bi": 0.46}, "threshold_shift_V": -0.361, "largest_force_left_eV_per_angstrom": 0.076, "dopants": {"Bi": {"effective_coordination_number": 3.61, "oxygen_bond_angstrom": 2.171, "share_of_its_oxygens_on_Si": 0.5, "share_of_its_oxygens_on_Hf": 0.5}, "Ca": {"effective_coordination_number": 4.44, "oxygen_bond_angstrom": 2.338, "share_of_its_oxygens_on_Si": 0.71, "share_of_its_oxygens_on_Hf": 0.24}}, "Si_O_Si_bridges": 42, "oxygens_on_one_Si": 12, "O_O_bonds": 0}, "structure_from_the_learned_potentials": {"cell_angstrom": [10.5, 10.5, 29.0], "elements": "Si Si O O O O O Si O O Si O O O Si O O O Si O O Si Si O O O O Si O O O O Si O Si O Si O Si O O O O O Si O Si Si Si O O Si Si O O O O O O Si O O O O O Si O Si Si O Si O O O O Hf O Hf Hf Hf O O O O O O Hf Hf Hf O O O Hf Hf Hf O O O O O Hf O O O O Hf Hf O O Hf O Hf O O O Hf Hf O O O Hf Hf O O Hf O Hf Hf O Hf O Hf O O O O O O O O O O O O Ca Bi Ca O Ca O Bi Bi O Bi O O O Ca O O O O", "tags": "000111010100000011001001000110110001111011011111100000000101101100010110222122122112112112122112112122221111222212121212121111222122111111112222111111111111111111", "positions_angstrom": [[7.484, 8.54, 6.129], [7.099, 0.85, 6.118], [1.597, 6.34, 5.787], [3.87, 0.789, 13.894], [4.142, 6.454, 11.839], [0.792, 0.467, 11.144], [4.735, 9.194, 8.796], [1.384, 7.713, 10.923], [6.748, 2.186, 5.251], [1.979, 2.619, 10.261], [2.865, 2.581, 6.254], [6.34, 3.605, 7.362], [8.898, 7.745, 6.176], [1.711, 3.65, 5.817], [1.023, 4.974, 6.428], [5.766, 0.5, 7.017], [2.579, 8.518, 10.126], [5.311, 10.028, 11.878], [5.43, 6.338, 5.893], [4.28, 2.982, 5.614], [7.811, 3.095, 9.87], [6.027, 9.98, 8.268], [9.657, 0.68, 7.948], [10.066, 2.762, 11.247], [5.428, 6.012, 7.508], [2.886, 7.628, 7.744], [1.308, 4.886, 8.03], [3.276, 7.281, 12.854], [1.657, 7.29, 12.461], [9.919, 5.189, 6.236], [6.546, 0.211, 9.605], [3.405, 8.879, 13.022], [6.574, 5.019, 8.145], [10.076, 2.051, 8.742], [5.82, 3.424, 5.821], [1.403, 6.252, 10.187], [5.492, 0.694, 10.773], [0.226, 9.758, 14.218], [9.364, 10.447, 13.7], [6.456, 7.503, 5.463], [4.116, 1.083, 9.94], [9.784, 4.69, 9.569], [7.07, 8.876, 7.677], [8.164, 10.275, 14.85], [4.565, 9.973, 13.327], [6.275, 5.322, 9.677], [9.411, 3.106, 9.818], [7.994, 1.454, 14.989], [10.018, 10.019, 10.81], [3.097, 2.569, 7.853], [2.08, 8.963, 5.658], [1.762, 10.338, 6.488], [2.645, 7.499, 6.139], [8.332, 1.097, 7.138], [2.472, 10.2, 7.932], [7.482, 9.965, 5.317], [10.321, 6.966, 8.187], [10.492, 8.455, 10.806], [4.007, 6.961, 5.45], [0.398, 5.7, 9.067], [1.556, 2.398, 12.941], [2.395, 1.121, 5.733], [9.475, 10.193, 9.258], [4.35, 3.706, 9.963], [0.201, 0.15, 6.817], [9.241, 6.435, 7.066], [7.943, 5.784, 7.757], [1.038, 2.082, 11.488], [3.154, 8.936, 8.666], [9.02, 10.128, 12.109], [3.396, 2.488, 9.496], [5.884, 4.93, 5.165], [5.638, 4.156, 21.819], [5.64, 7.656, 21.812], [8.165, 0.662, 22.013], [0.134, 7.654, 19.686], [8.162, 7.66, 22.01], [4.381, 0.656, 23.396], [5.379, 0.707, 19.608], [9.631, 4.158, 23.408], [2.911, 7.653, 22.003], [9.261, 7.822, 18.126], [4.027, 7.694, 18.191], [0.39, 0.669, 21.814], [4.337, 2.656, 19.349], [1.523, 5.937, 20.17], [4.382, 4.154, 23.401], [8.153, 2.355, 18.353], [2.802, 9.399, 18.377], [5.671, 2.408, 23.776], [3.648, 5.417, 16.714], [0.387, 4.156, 21.825], [9.631, 7.659, 23.397], [8.087, 6.039, 18.254], [0.248, 4.146, 19.659], [3.232, 2.402, 23.83], [1.451, 0.576, 18.13], [1.79, 4.149, 18.304], [0.423, 9.41, 23.759], [9.235, 0.536, 18.248], [1.799, 9.406, 22.292], [0.389, 7.655, 21.814], [2.915, 0.659, 22.005], [3.232, 9.404, 23.817], [9.536, 2.456, 19.86], [0.144, 0.625, 19.722], [5.655, 4.17, 19.738], [5.423, 9.369, 14.596], [8.481, 5.914, 23.829], [9.634, 0.66, 23.399], [5.642, 0.666, 21.817], [1.795, 2.406, 22.304], [9.485, 9.376, 20.1], [5.671, 9.407, 23.763], [4.276, 9.457, 19.881], [7.047, 5.908, 22.301], [2.652, 2.238, 18.234], [8.163, 4.159, 22.022], [6.943, 4.162, 18.213], [3.233, 5.909, 23.827], [5.414, 7.656, 19.698], [7.05, 9.41, 22.3], [1.552, 2.327, 20.111], [9.562, 4.05, 17.888], [8.087, 9.418, 18.615], [6.789, 2.358, 20.143], [4.38, 7.653, 23.391], [1.795, 5.903, 22.304], [8.484, 9.409, 23.828], [2.755, 5.996, 18.414], [0.422, 5.911, 23.775], [7.047, 2.41, 22.306], [6.767, 9.424, 20.158], [1.53, 9.384, 20.1], [6.743, 7.705, 18.164], [4.004, 0.594, 18.0], [6.808, 5.972, 20.143], [2.956, 9.06, 16.248], [9.536, 5.857, 19.719], [8.514, 2.198, 16.357], [8.483, 2.408, 23.835], [5.671, 5.907, 23.768], [0.423, 2.406, 23.778], [2.912, 4.155, 22.019], [1.181, 7.896, 15.205], [9.585, 4.351, 15.733], [4.97, 0.978, 15.829], [8.372, 5.907, 16.287], [1.788, 0.971, 14.536], [3.273, 6.769, 14.416], [2.774, 4.449, 15.077], [4.656, 7.776, 15.867], [4.313, 5.722, 19.674], [6.426, 3.879, 11.28], [0.97, 5.472, 15.617], [1.479, 7.625, 18.128], [9.281, 1.618, 13.91], [3.995, 5.9, 9.726], [2.756, 2.5, 16.23], [6.01, 1.923, 11.623], [6.538, 1.99, 14.746], [6.721, 0.636, 18.112]]}, "structure_after_r2SCAN": {"cell_angstrom": [10.5, 10.5, 29.0], "elements": "Si Si O O O O O Si O O Si O O O Si O O O Si O O Si Si O O O O Si O O O O Si O Si O Si O Si O O O O O Si O Si Si Si O O Si Si O O O O O O Si O O O O O Si O Si Si O Si O O O O Hf O Hf Hf Hf O O O O O O Hf Hf Hf O O O Hf Hf Hf O O O O O Hf O O O O Hf Hf O O Hf O Hf O O O Hf Hf O O O Hf Hf O O Hf O Hf Hf O Hf O Hf O O O O O O O O O O O O Ca Bi Ca O Ca O Bi Bi O Bi O O O Ca O O O O", "tags": "000111010100000011001001000110110001111011011111100000000101101100010110222122122112112112122112112122221111222212121212121111222122111111112222111111111111111111", "positions_angstrom": [[7.484, 8.54, 6.129], [7.099, 0.85, 6.118], [1.597, 6.34, 5.787], [4.071, 0.704, 13.671], [4.187, 6.372, 11.715], [0.756, 0.411, 11.16], [4.735, 9.194, 8.796], [1.441, 7.67, 10.894], [6.748, 2.186, 5.251], [1.993, 2.538, 10.254], [2.865, 2.581, 6.254], [6.34, 3.605, 7.362], [8.898, 7.745, 6.176], [1.711, 3.65, 5.817], [1.023, 4.974, 6.428], [5.766, 0.5, 7.017], [2.616, 8.518, 10.131], [5.415, 9.926, 11.66], [5.43, 6.338, 5.893], [4.28, 2.982, 5.614], [7.831, 3.103, 9.906], [6.027, 9.98, 8.268], [9.657, 0.68, 7.948], [10.113, 2.76, 11.263], [5.428, 6.012, 7.508], [2.886, 7.628, 7.744], [1.308, 4.886, 8.03], [3.351, 7.201, 12.751], [1.726, 7.237, 12.42], [9.919, 5.189, 6.236], [6.612, 0.263, 9.532], [3.534, 8.792, 12.907], [6.574, 5.019, 8.145], [10.076, 2.051, 8.742], [5.82, 3.424, 5.821], [1.468, 6.225, 10.144], [5.545, 0.706, 10.689], [0.392, 9.463, 14.15], [9.544, 10.165, 13.634], [6.456, 7.503, 5.463], [4.157, 1.075, 9.88], [9.807, 4.692, 9.603], [7.07, 8.876, 7.677], [8.354, 10.125, 14.807], [4.727, 9.865, 13.12], [6.274, 5.306, 9.673], [9.428, 3.103, 9.841], [8.261, 1.315, 14.774], [10.028, 9.921, 10.768], [3.097, 2.569, 7.853], [2.08, 8.963, 5.658], [1.762, 10.338, 6.488], [2.645, 7.499, 6.139], [8.332, 1.097, 7.138], [2.472, 10.2, 7.932], [7.482, 9.965, 5.317], [10.321, 6.966, 8.187], [10.548, 8.378, 10.691], [4.007, 6.961, 5.45], [0.403, 5.699, 9.066], [1.652, 2.288, 12.93], [2.395, 1.121, 5.733], [9.478, 10.168, 9.238], [4.342, 3.694, 9.962], [0.201, 0.15, 6.817], [9.241, 6.435, 7.066], [7.943, 5.784, 7.757], [1.057, 2.021, 11.488], [3.154, 8.936, 8.666], [9.058, 9.855, 12.085], [3.407, 2.47, 9.481], [5.884, 4.93, 5.165], [6.07, 3.966, 21.464], [6.072, 7.467, 21.458], [8.598, 0.473, 21.659], [0.563, 7.47, 19.324], [8.595, 7.471, 21.656], [4.813, 0.467, 23.042], [5.816, 0.522, 19.268], [10.063, 3.969, 23.054], [3.343, 7.464, 21.649], [9.716, 7.656, 17.728], [4.447, 7.515, 17.845], [0.823, 0.48, 21.46], [4.773, 2.486, 19.014], [1.95, 5.767, 19.818], [4.815, 3.965, 23.047], [8.566, 2.196, 18.071], [3.231, 9.233, 18.061], [6.103, 2.219, 23.422], [4.099, 5.157, 16.414], [0.819, 3.967, 21.471], [10.064, 7.47, 23.043], [8.522, 5.855, 17.884], [0.663, 3.974, 19.315], [3.664, 2.213, 23.476], [1.865, 0.398, 17.79], [2.214, 3.96, 17.997], [0.855, 9.222, 23.405], [9.656, 0.389, 17.903], [2.232, 9.218, 21.938], [0.821, 7.466, 21.46], [3.347, 0.47, 21.651], [3.665, 9.215, 23.463], [9.971, 2.277, 19.554], [0.56, 0.446, 19.374], [6.076, 4.005, 19.393], [5.676, 9.284, 14.32], [8.914, 5.725, 23.475], [10.067, 0.471, 23.045], [6.074, 0.477, 21.462], [2.228, 2.217, 21.95], [9.909, 9.189, 19.72], [6.103, 9.218, 23.409], [4.72, 9.266, 19.541], [7.48, 5.719, 21.947], [3.07, 2.061, 17.94], [8.595, 3.97, 21.668], [7.364, 4.004, 17.873], [3.665, 5.72, 23.473], [5.862, 7.473, 19.342], [7.482, 9.222, 21.946], [1.982, 2.13, 19.776], [9.97, 3.86, 17.564], [8.519, 9.246, 18.232], [7.22, 2.184, 19.798], [4.812, 7.464, 23.037], [2.227, 5.714, 21.95], [8.916, 9.22, 23.474], [3.193, 5.792, 18.074], [0.854, 5.722, 23.421], [7.479, 2.221, 21.952], [7.211, 9.236, 19.794], [1.956, 9.182, 19.749], [7.179, 7.516, 17.8], [4.417, 0.423, 17.697], [7.245, 5.794, 19.793], [3.3, 8.939, 15.974], [9.961, 5.692, 19.357], [8.839, 2.097, 16.077], [8.916, 2.22, 23.481], [6.103, 5.718, 23.414], [0.855, 2.217, 23.424], [3.344, 3.966, 21.665], [1.352, 7.645, 15.296], [9.986, 4.119, 15.372], [5.265, 0.888, 15.529], [8.837, 5.726, 15.924], [2.0, 0.698, 14.387], [3.442, 6.654, 14.288], [3.15, 4.222, 14.785], [4.978, 7.635, 15.541], [4.746, 5.547, 19.334], [6.387, 3.879, 11.279], [1.363, 5.201, 15.411], [1.897, 7.409, 17.742], [9.562, 1.338, 13.723], [3.99, 5.87, 9.611], [3.13, 2.313, 15.936], [6.012, 1.905, 11.598], [6.846, 1.907, 14.464], [7.137, 0.461, 17.772]]}, "run_times": ["melt and quench of 2 cells with the learned potential PET-MAD, 64 runs (162 atoms): 3,067 to 6,773 s each on 4 vCPUs (AMD EPYC, Intel Xeon).", "r²SCAN relaxation, 128 runs (162 atoms): 112 to 903 s each on 16 vCPUs (AMD EPYC, Intel Xeon).", "HSE06 single point, 4 runs (162 atoms): 463 to 796 s each on 16 vCPUs (AMD EPYC)."]}